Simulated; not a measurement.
{"material": "amorphous Zr₀.₇Al₀.₃O₁.₁₃N₀.₄₈ on 4H-SiC", "family": "amorphous insulators on GaN and silicon carbide", "design": {"channel": "4H-SiC", "host": "Zr", "guest": "Al", "share": 0.3, "nitrogen": 0.3}, "what": "one periodic stack of amorphous Zr₀.₇Al₀.₃O₁.₁₃N₀.₄₈ and 4H-SiC(0001), with two interfaces", "formula": "Al12Zr28C120H24N22O53Si120", "method": "Quenched from the melt with the learned potential PET-MAD, and partly relaxed in r²SCAN with the channel's inner planes held. The barriers use this stack's line-up, HSE06 edges for the channel, and dielectric-dependent PBE0 edges for the vibrating glass. The channel is two mirrored halves, whose backs are capped with hydrogen and face each other across a gap.", "check_against_measurements": {"summary": "Barriers for holes were compared with 18 photoemission values from three groups, mostly of simple oxides on GaN. A change of insulator within one group's values was 0.63 eV off, against 1.03 eV for predicting no change, but among the metal oxides alone it was hardly better than predicting no change. Barriers for electrons failed the same check (1.6 eV off, no better than no change), and oxynitrides, the interface's own dipole and the other properties are unchecked.", "properties": {"barrier for holes": {"bar": "missed, with an error in a change of 0.63 eV, where 0.5 was allowed and predicting no change gives 1.03", "least_change_taken_as_resolved": "0.65 eV"}}, "failed": {"barrier for electrons": "an error in a change of 1.63 eV, against a bar of 0.50 and 1.60 for predicting no change"}}, "known_limit": "Against 12 measured cases on GaN and SiC, ten of this method's conduction edges were within about 0.8 eV, as often high as low. MgO's was about 3 eV too low, and that of an oxide of Al and Ti 1.5 eV too high. So a change in the barrier for electrons between insulators was no better than predicting none.", "caveats": ["By our own rule, a cell is partly crystallised if its cations' strongest Bragg peak is over half a perfect crystal's. Glassy ones have 0.15 to 0.4 of it, and some lie between.", "The hybrid's gaps of these glasses can miss those of real films by about 2 eV either way. Silica's is 9.9 eV against a measured 8.9 (Afanas'ev and Stesmans, 2000), and MgO's barriers on GaN are 2.3 eV for holes and 0.1 for electrons, against a measured 1.2 and 2.8 (Supardan and colleagues, 2019)."], "quench_ps": 13.8, "partly_crystallised": false, "strongest_bragg_peak_of_the_cations": 0.431, "barriers_ev": {"electrons": -0.286, "holes": 1.35}, "r2scan_gap_at_one_k_point_ev": 2.14, "largest_force_left_ev_angstrom": 0.115, "structure_from_learned_potential": {"lattice_angstrom": [[9.228, 5.328, 0.0], [-9.228, 5.328, 0.0], [0.0, 0.0, 44.242]], "sites_fractional": [["Si", 0.998, 0.4991, 0.6212], ["Si", 0.1694, 0.8274, 0.6216], ["Si", 0.002, 0.0007, 0.6185], ["Si", 0.1676, 0.3336, 0.6172], ["Si", 0.3274, 0.6583, 0.6215], ["Si", 0.3329, 0.1678, 0.6197], ["Si", 0.5009, 0.5045, 0.6179], ["Si", 0.6676, 0.8354, 0.6175], ["Si", 0.4976, 0.0002, 0.6179], ["Si", 0.6661, 0.3337, 0.6214], ["Si", 0.8322, 0.6677, 0.6202], ["Si", 0.8311, 0.1669, 0.6201], ["C", 0.1652, 0.6621, 0.606], ["C", 0.3309, 0.9984, 0.6056], ["C", 0.1664, 0.166, 0.6044], ["C", 0.3325, 0.5002, 0.6042], ["C", 0.4956, 0.8298, 0.6064], ["C", 0.5009, 0.3352, 0.6057], ["C", 0.6683, 0.6696, 0.6042], ["C", 0.8352, 0.0025, 0.6054], ["C", 0.666, 0.1668, 0.6051], ["C", 0.8326, 0.4998, 0.6066], ["C", 0.0029, 0.8334, 0.6062], ["C", 0.9979, 0.333, 0.6061], ["Si", 0.1662, 0.6657, 0.5631], ["Si", 0.3324, 0.9995, 0.5628], ["Si", 0.1668, 0.1663, 0.5621], ["Si", 0.3331, 0.5005, 0.5621], ["Si", 0.4983, 0.832, 0.5628], ["Si", 0.5005, 0.3335, 0.5629], ["Si", 0.6673, 0.6671, 0.5621], ["Si", 0.8339, 0.0008, 0.5624], ["Si", 0.6666, 0.1672, 0.5626], ["Si", 0.8332, 0.4999, 0.5633], ["Si", 0.0009, 0.8333, 0.5631], ["Si", 0.9991, 0.3335, 0.5628], ["C", 0.1667, 0.5, 0.5484], ["C", 0.3333, 0.8333, 0.5484], ["C", 0.1667, 1.0, 0.5484], ["C", 0.3333, 0.3333, 0.5484], ["C", 0.5, 0.6667, 0.5484], ["C", 0.5, 0.1667, 0.5484], ["C", 0.6667, 0.5, 0.5484], ["C", 0.8333, 0.8333, 0.5484], ["C", 0.6667, 1.0, 0.5484], ["C", 0.8333, 0.3333, 0.5484], ["C", 0.0, 0.6667, 0.5484], ["C", 0.0, 0.1667, 0.5484], ["Si", 0.1667, 0.5, 0.5056], ["Si", 0.3333, 0.8333, 0.5056], ["Si", 0.1667, 1.0, 0.5056], ["Si", 0.3333, 0.3333, 0.5056], ["Si", 0.5, 0.6667, 0.5056], ["Si", 0.5, 0.1667, 0.5056], ["Si", 0.6667, 0.5, 0.5056], ["Si", 0.8333, 0.8333, 0.5056], ["Si", 0.6667, 1.0, 0.5056], ["Si", 0.8333, 0.3333, 0.5056], ["Si", 0.0, 0.6667, 0.5056], ["Si", 0.0, 0.1667, 0.5056], ["C", 0.1667, 0.6667, 0.4913], ["C", 0.3333, 0.0, 0.4913], ["C", 0.1667, 0.1667, 0.4913], ["C", 0.3333, 0.5, 0.4913], ["C", 0.5, 0.8333, 0.4913], ["C", 0.5, 0.3333, 0.4913], ["C", 0.6667, 0.6667, 0.4913], ["C", 0.8333, 0.0, 0.4913], ["C", 0.6667, 0.1667, 0.4913], ["C", 0.8333, 0.5, 0.4913], ["C", 0.0, 0.8333, 0.4913], ["C", 0.0, 0.3333, 0.4913], ["Si", 0.1667, 0.6667, 0.4487], ["Si", 0.3333, 0.0, 0.4487], ["Si", 0.1667, 0.1667, 0.4487], ["Si", 0.3333, 0.5, 0.4487], ["Si", 0.5, 0.8333, 0.4487], ["Si", 0.5, 0.3333, 0.4487], ["Si", 0.6667, 0.6667, 0.4487], ["Si", 0.8333, 0.0, 0.4487], ["Si", 0.6667, 0.1667, 0.4487], ["Si", 0.8333, 0.5, 0.4487], ["Si", 0.0, 0.8333, 0.4487], ["Si", 0.0, 0.3333, 0.4487], ["C", 1.0, 0.5, 0.4346], ["C", 0.1667, 0.8333, 0.4346], ["C", 0.0, 0.0, 0.4346], ["C", 0.1667, 0.3333, 0.4346], ["C", 0.3333, 0.6667, 0.4346], ["C", 0.3333, 0.1667, 0.4346], ["C", 0.5, 0.5, 0.4346], ["C", 0.6667, 0.8333, 0.4346], ["C", 0.5, 1.0, 0.4346], ["C", 0.6667, 0.3333, 0.4346], ["C", 0.8333, 0.6667, 0.4346], ["C", 0.8333, 0.1667, 0.4346], ["Si", 1.0, 0.5, 0.3918], ["Si", 0.1667, 0.8333, 0.3918], ["Si", 0.0, 0.0, 0.3918], ["Si", 0.1667, 0.3333, 0.3918], ["Si", 0.3333, 0.6667, 0.3918], ["Si", 0.3333, 0.1667, 0.3918], ["Si", 0.5, 0.5, 0.3918], ["Si", 0.6667, 0.8333, 0.3918], ["Si", 0.5, 1.0, 0.3918], ["Si", 0.6667, 0.3333, 0.3918], ["Si", 0.8333, 0.6667, 0.3918], ["Si", 0.8333, 0.1667, 0.3918], ["C", 0.1667, 0.6667, 0.3775], ["C", 0.3333, 0.0, 0.3775], ["C", 0.1667, 0.1667, 0.3775], ["C", 0.3333, 0.5, 0.3775], ["C", 0.5, 0.8333, 0.3775], ["C", 0.5, 0.3333, 0.3775], ["C", 0.6667, 0.6667, 0.3775], ["C", 0.8333, 0.0, 0.3775], ["C", 0.6667, 0.1667, 0.3775], ["C", 0.8333, 0.5, 0.3775], ["C", 0.0, 0.8333, 0.3775], ["C", 0.0, 0.3333, 0.3775], ["H", 0.1667, 0.6667, 0.3533], ["H", 0.3333, 0.0, 0.3533], ["H", 0.1667, 0.1667, 0.3533], ["H", 0.3333, 0.5, 0.3533], ["H", 0.5, 0.8333, 0.3533], ["H", 0.5, 0.3333, 0.3533], ["H", 0.6667, 0.6667, 0.3533], ["H", 0.8333, 0.0, 0.3533], ["H", 0.6667, 0.1667, 0.3533], ["H", 0.8333, 0.5, 0.3533], ["H", 0.0, 0.8333, 0.3533], ["H", 0.0, 0.3333, 0.3533], ["Si", 0.0004, 0.5053, 0.9991], ["Si", 0.1658, 0.8368, 0.0003], ["Si", 0.9973, 0.0008, 0.0011], ["Si", 0.1691, 0.3376, 0.9992], ["Si", 0.3358, 0.6721, 0.9997], ["Si", 0.3321, 0.1677, 0.0019], ["Si", 0.4982, 0.5023, 0.0], ["Si", 0.6695, 0.8403, 0.9988], ["Si", 0.5064, 0.0075, 0.9998], ["Si", 0.6633, 0.3335, 0.9973], ["Si", 0.828, 0.6699, 0.9978], ["Si", 0.8353, 0.1711, 0.0002], ["C", 0.1669, 0.6699, 0.014], ["C", 0.3359, 0.0022, 0.0142], ["C", 0.1658, 0.1692, 0.0148], ["C", 0.3343, 0.5043, 0.0145], ["C", 0.503, 0.839, 0.0137], ["C", 0.4999, 0.336, 0.0139], ["C", 0.6641, 0.6705, 0.0133], ["C", 0.8326, 0.0033, 0.0145], ["C", 0.6688, 0.1722, 0.0141], ["C", 0.8306, 0.5015, 0.0122], ["C", 0.9974, 0.833, 0.0146], ["C", 0.0021, 0.3387, 0.0132], ["Si", 0.1664, 0.6669, 0.0567], ["Si", 0.3338, 0.0, 0.057], ["Si", 0.1665, 0.1673, 0.0571], ["Si", 0.3336, 0.5008, 0.0568], ["Si", 0.5008, 0.8343, 0.0566], ["Si", 0.5004, 0.3341, 0.0567], ["Si", 0.6663, 0.6676, 0.0564], ["Si", 0.8328, 0.0001, 0.0569], ["Si", 0.6669, 0.1679, 0.0566], ["Si", 0.8328, 0.5001, 0.0558], ["Si", 0.9993, 0.8326, 0.0568], ["Si", 0.0005, 0.3346, 0.0564], ["C", 0.1667, 0.5, 0.071], ["C", 0.3333, 0.8333, 0.071], ["C", 0.1667, 1.0, 0.071], ["C", 0.3333, 0.3333, 0.071], ["C", 0.5, 0.6667, 0.071], ["C", 0.5, 0.1667, 0.071], ["C", 0.6667, 0.5, 0.071], ["C", 0.8333, 0.8333, 0.071], ["C", 0.6667, 1.0, 0.071], ["C", 0.8333, 0.3333, 0.071], ["C", 0.0, 0.6667, 0.071], ["C", 0.0, 0.1667, 0.071], ["Si", 0.1667, 0.5, 0.1138], ["Si", 0.3333, 0.8333, 0.1138], ["Si", 0.1667, 1.0, 0.1138], ["Si", 0.3333, 0.3333, 0.1138], ["Si", 0.5, 0.6667, 0.1138], ["Si", 0.5, 0.1667, 0.1138], ["Si", 0.6667, 0.5, 0.1138], ["Si", 0.8333, 0.8333, 0.1138], ["Si", 0.6667, 1.0, 0.1138], ["Si", 0.8333, 0.3333, 0.1138], ["Si", 0.0, 0.6667, 0.1138], ["Si", 0.0, 0.1667, 0.1138], ["C", 0.1667, 0.6667, 0.1281], ["C", 0.3333, 0.0, 0.1281], ["C", 0.1667, 0.1667, 0.1281], ["C", 0.3333, 0.5, 0.1281], ["C", 0.5, 0.8333, 0.1281], ["C", 0.5, 0.3333, 0.1281], ["C", 0.6667, 0.6667, 0.1281], ["C", 0.8333, 0.0, 0.1281], ["C", 0.6667, 0.1667, 0.1281], ["C", 0.8333, 0.5, 0.1281], ["C", 0.0, 0.8333, 0.1281], ["C", 0.0, 0.3333, 0.1281], ["Si", 0.1667, 0.6667, 0.1707], ["Si", 0.3333, 0.0, 0.1707], ["Si", 0.1667, 0.1667, 0.1707], ["Si", 0.3333, 0.5, 0.1707], ["Si", 0.5, 0.8333, 0.1707], ["Si", 0.5, 0.3333, 0.1707], ["Si", 0.6667, 0.6667, 0.1707], ["Si", 0.8333, 0.0, 0.1707], ["Si", 0.6667, 0.1667, 0.1707], ["Si", 0.8333, 0.5, 0.1707], ["Si", 0.0, 0.8333, 0.1707], ["Si", 0.0, 0.3333, 0.1707], ["C", 1.0, 0.5, 0.1848], ["C", 0.1667, 0.8333, 0.1848], ["C", 0.0, 0.0, 0.1848], ["C", 0.1667, 0.3333, 0.1848], ["C", 0.3333, 0.6667, 0.1848], ["C", 0.3333, 0.1667, 0.1848], ["C", 0.5, 0.5, 0.1848], ["C", 0.6667, 0.8333, 0.1848], ["C", 0.5, 1.0, 0.1848], ["C", 0.6667, 0.3333, 0.1848], ["C", 0.8333, 0.6667, 0.1848], ["C", 0.8333, 0.1667, 0.1848], ["Si", 1.0, 0.5, 0.2276], ["Si", 0.1667, 0.8333, 0.2276], ["Si", 0.0, 0.0, 0.2276], ["Si", 0.1667, 0.3333, 0.2276], ["Si", 0.3333, 0.6667, 0.2276], ["Si", 0.3333, 0.1667, 0.2276], ["Si", 0.5, 0.5, 0.2276], ["Si", 0.6667, 0.8333, 0.2276], ["Si", 0.5, 1.0, 0.2276], ["Si", 0.6667, 0.3333, 0.2276], ["Si", 0.8333, 0.6667, 0.2276], ["Si", 0.8333, 0.1667, 0.2276], ["C", 0.1667, 0.6667, 0.2419], ["C", 0.3333, 0.0, 0.2419], ["C", 0.1667, 0.1667, 0.2419], ["C", 0.3333, 0.5, 0.2419], ["C", 0.5, 0.8333, 0.2419], ["C", 0.5, 0.3333, 0.2419], ["C", 0.6667, 0.6667, 0.2419], ["C", 0.8333, 0.0, 0.2419], ["C", 0.6667, 0.1667, 0.2419], ["C", 0.8333, 0.5, 0.2419], ["C", 0.0, 0.8333, 0.2419], ["C", 0.0, 0.3333, 0.2419], ["H", 0.1667, 0.6667, 0.2661], ["H", 0.3333, 0.0, 0.2661], ["H", 0.1667, 0.1667, 0.2661], ["H", 0.3333, 0.5, 0.2661], ["H", 0.5, 0.8333, 0.2661], ["H", 0.5, 0.3333, 0.2661], ["H", 0.6667, 0.6667, 0.2661], ["H", 0.8333, 0.0, 0.2661], ["H", 0.6667, 0.1667, 0.2661], ["H", 0.8333, 0.5, 0.2661], ["H", 0.0, 0.8333, 0.2661], ["H", 0.0, 0.3333, 0.2661], ["O", 0.8189, 0.1616, 0.6578], ["N", 0.194, 0.2629, 0.7086], ["O", 0.14, 0.6803, 0.8334], ["O", 0.9938, 0.4888, 0.6591], ["O", 0.1741, 0.1582, 0.9232], ["N", 0.5404, 0.8504, 0.9083], ["Zr", 0.8276, 0.3458, 0.6895], ["Zr", 0.1846, 0.5066, 0.9345], ["N", 0.4886, 0.6002, 0.7724], ["Zr", 0.013, 0.8295, 0.6805], ["O", 0.8442, 0.8024, 0.7137], ["N", 0.8157, 0.6694, 0.9591], ["Al", 0.1423, 0.004, 0.9459], ["O", 0.0188, 0.6953, 0.7152], ["N", 0.3383, 0.6866, 0.9611], ["N", 0.5371, 0.5161, 0.7104], ["O", 0.8826, 0.0831, 0.9006], ["Zr", 0.4397, 0.4377, 0.8734], ["O", 0.7964, 0.6344, 0.771], ["Zr", 0.5397, 0.0806, 0.864], ["Zr", 0.3407, 0.4644, 0.6891], ["O", 0.999, 0.5202, 0.7832], ["O", 0.503, 0.5343, 0.6542], ["Al", 0.3268, 0.9763, 0.7291], ["Zr", 0.3885, 0.7095, 0.8785], ["Zr", 0.8271, 0.0359, 0.7868], ["O", 0.5191, 0.0184, 0.9618], ["Zr", 0.4499, 0.7535, 0.7478], ["O", 0.6725, 0.8516, 0.655], ["N", 0.1992, 0.2479, 0.8711], ["Al", 0.1269, 0.2383, 0.8341], ["O", 0.4885, 0.4914, 0.9622], ["N", 0.1595, 0.9791, 0.7234], ["O", 0.7515, 0.1514, 0.7133], ["O", 0.9014, 0.7286, 0.8378], ["O", 0.7126, 0.3662, 0.7274], ["O", 0.8519, 0.2307, 0.7691], ["N", 0.6382, 0.6135, 0.8887], ["O", 0.9967, 0.9962, 0.9648], ["Zr", 0.2608, 0.1014, 0.8844], ["Zr", 0.7252, 0.036, 0.9294], ["Al", 0.3355, 0.4168, 0.7773], ["N", 0.3807, 0.5834, 0.8404], ["O", 0.6817, 0.1983, 0.9046], ["O", 0.4982, 0.0106, 0.6559], ["Zr", 0.1007, 0.7614, 0.8722], ["O", 0.4078, 0.876, 0.8496], ["Al", 0.0671, 0.2133, 0.9024], ["O", 0.2932, 0.3152, 0.8125], ["O", 0.1051, 0.9021, 0.9081], ["O", 0.908, 0.6223, 0.8932], ["O", 0.7193, 0.8649, 0.8125], ["N", 0.6622, 0.3178, 0.6602], ["Zr", 0.3061, 0.9007, 0.808], ["Zr", 0.673, 0.693, 0.6852], ["O", 0.4104, 0.0514, 0.9074], ["O", 0.0176, 0.0131, 0.657], ["Zr", 0.6375, 0.1669, 0.752], ["Zr", 0.8866, 0.3136, 0.8668], ["O", 0.3229, 0.1629, 0.9643], ["Al", 0.1702, 0.1718, 0.6725], ["O", 0.1642, 0.4006, 0.7719], ["O", 0.7312, 0.1351, 0.8476], ["O", 0.0346, 0.3639, 0.9021], ["N", 0.8274, 0.6824, 0.6584], ["O", 0.4579, 0.2381, 0.8594], ["O", 0.3097, 0.6318, 0.6591], ["Al", 0.5495, 0.2213, 0.9285], ["O", 0.6747, 0.8506, 0.9609], ["Zr", 0.6044, 0.467, 0.7471], ["N", 0.613, 0.4971, 0.829], ["Zr", 0.8382, 0.5281, 0.8053], ["O", 0.9562, 0.0048, 0.7589], ["N", 0.1665, 0.8012, 0.6602], ["O", 0.1781, 0.3275, 0.6542], ["Zr", 0.4806, 0.2845, 0.8116], ["N", 0.214, 0.7012, 0.9021], ["O", 0.4866, 0.0976, 0.8183], ["Al", 0.7683, 0.5888, 0.8652], ["N", 0.0388, 0.3503, 0.8346], ["O", 0.6682, 0.3404, 0.7856], ["O", 0.6442, 0.3177, 0.9607], ["O", 0.5892, 0.8206, 0.7099], ["N", 0.1903, 0.9584, 0.8467], ["Zr", 0.6425, 0.9913, 0.6837], ["N", 0.4, 0.2961, 0.7624], ["Zr", 0.9745, 0.6752, 0.9378], ["Zr", 0.1854, 0.5397, 0.8141], ["O", 0.0147, 0.4441, 0.7179], ["O", 0.6282, 0.9663, 0.7635], ["O", 0.8191, 0.449, 0.8493], ["O", 0.4041, 0.0224, 0.7657], ["O", 0.3058, 0.5822, 0.7187], ["Zr", 0.1779, 0.1538, 0.7446], ["N", 0.3653, 0.5278, 0.9079], ["O", 0.8305, 0.1654, 0.9635], ["O", 0.45, 0.3112, 0.9141], ["O", 0.3183, 0.8131, 0.7211], ["N", 0.3294, 0.1693, 0.6585], ["Zr", 0.5703, 0.6593, 0.8152], ["O", 0.3242, 0.7404, 0.7863], ["N", 0.1683, 0.8504, 0.961], ["O", 0.011, 0.5223, 0.9609], ["N", 0.1895, 0.3544, 0.9609], ["Al", 0.0061, 0.3977, 0.7564], ["Zr", 0.9726, 0.8074, 0.748], ["Zr", 0.5746, 0.6661, 0.9291], ["O", 0.488, 0.1025, 0.7101], ["Al", 0.334, 0.323, 0.9436], ["O", 0.0978, 0.8706, 0.7891], ["Zr", 0.168, 0.6462, 0.6934], ["Al", 0.4863, 0.1697, 0.6734], ["O", 0.0048, 0.0636, 0.8184], ["Zr", 0.35, 0.8541, 0.9365], ["Al", 0.0291, 0.9105, 0.823]]}, "structure_after_r2scan": {"lattice_angstrom": [[9.228, 5.328, 0.0], [-9.228, 5.328, 0.0], [0.0, 0.0, 44.242]], "sites_fractional": [["Si", 0.9983, 0.4973, 0.621], ["Si", 0.1699, 0.8257, 0.6216], ["Si", 0.0018, 0.9993, 0.6185], ["Si", 0.1678, 0.3321, 0.6173], ["Si", 0.3276, 0.6568, 0.6214], ["Si", 0.3334, 0.1661, 0.6197], ["Si", 0.5009, 0.5029, 0.618], ["Si", 0.6675, 0.834, 0.6176], ["Si", 0.4982, 0.9986, 0.6175], ["Si", 0.6663, 0.3318, 0.6215], ["Si", 0.8325, 0.6667, 0.6202], ["Si", 0.831, 0.165, 0.6198], ["C", 0.1655, 0.6606, 0.6059], ["C", 0.3315, 0.9972, 0.6054], ["C", 0.1665, 0.1647, 0.6044], ["C", 0.3328, 0.4986, 0.6043], ["C", 0.4959, 0.8286, 0.6063], ["C", 0.5012, 0.3341, 0.6058], ["C", 0.668, 0.6682, 0.6043], ["C", 0.8351, 0.0008, 0.6054], ["C", 0.6663, 0.1655, 0.6049], ["C", 0.8329, 0.4987, 0.6067], ["C", 0.0031, 0.8324, 0.6062], ["C", 0.9984, 0.3315, 0.6061], ["Si", 0.1663, 0.6654, 0.563], ["Si", 0.3324, 0.9992, 0.5627], ["Si", 0.1669, 0.166, 0.5621], ["Si", 0.3331, 0.5002, 0.5621], ["Si", 0.4982, 0.8316, 0.5627], ["Si", 0.5005, 0.3334, 0.5629], ["Si", 0.6672, 0.6669, 0.5621], ["Si", 0.834, 0.0005, 0.5624], ["Si", 0.6668, 0.167, 0.5625], ["Si", 0.8331, 0.4996, 0.5633], ["Si", 0.001, 0.8331, 0.563], ["Si", 0.9992, 0.3332, 0.5628], ["C", 0.1667, 0.5, 0.5484], ["C", 0.3333, 0.8333, 0.5484], ["C", 0.1667, 1.0, 0.5484], ["C", 0.3333, 0.3333, 0.5484], ["C", 0.5, 0.6667, 0.5484], ["C", 0.5, 0.1667, 0.5484], ["C", 0.6667, 0.5, 0.5484], ["C", 0.8333, 0.8333, 0.5484], ["C", 0.6667, 1.0, 0.5484], ["C", 0.8333, 0.3333, 0.5484], ["C", 0.0, 0.6667, 0.5484], ["C", 0.0, 0.1667, 0.5484], ["Si", 0.1667, 0.5, 0.5056], ["Si", 0.3333, 0.8333, 0.5056], ["Si", 0.1667, 1.0, 0.5056], ["Si", 0.3333, 0.3333, 0.5056], ["Si", 0.5, 0.6667, 0.5056], ["Si", 0.5, 0.1667, 0.5056], ["Si", 0.6667, 0.5, 0.5056], ["Si", 0.8333, 0.8333, 0.5056], ["Si", 0.6667, 1.0, 0.5056], ["Si", 0.8333, 0.3333, 0.5056], ["Si", 0.0, 0.6667, 0.5056], ["Si", 0.0, 0.1667, 0.5056], ["C", 0.1667, 0.6667, 0.4913], ["C", 0.3333, 0.0, 0.4913], ["C", 0.1667, 0.1667, 0.4913], ["C", 0.3333, 0.5, 0.4913], ["C", 0.5, 0.8333, 0.4913], ["C", 0.5, 0.3333, 0.4913], ["C", 0.6667, 0.6667, 0.4913], ["C", 0.8333, 0.0, 0.4913], ["C", 0.6667, 0.1667, 0.4913], ["C", 0.8333, 0.5, 0.4913], ["C", 0.0, 0.8333, 0.4913], ["C", 0.0, 0.3333, 0.4913], ["Si", 0.1667, 0.6667, 0.4487], ["Si", 0.3333, 0.0, 0.4487], ["Si", 0.1667, 0.1667, 0.4487], ["Si", 0.3333, 0.5, 0.4487], ["Si", 0.5, 0.8333, 0.4487], ["Si", 0.5, 0.3333, 0.4487], ["Si", 0.6667, 0.6667, 0.4487], ["Si", 0.8333, 0.0, 0.4487], ["Si", 0.6667, 0.1667, 0.4487], ["Si", 0.8333, 0.5, 0.4487], ["Si", 0.0, 0.8333, 0.4487], ["Si", 0.0, 0.3333, 0.4487], ["C", 1.0, 0.5, 0.4346], ["C", 0.1667, 0.8333, 0.4346], ["C", 0.0, 0.0, 0.4346], ["C", 0.1667, 0.3333, 0.4346], ["C", 0.3333, 0.6667, 0.4346], ["C", 0.3333, 0.1667, 0.4346], ["C", 0.5, 0.5, 0.4346], ["C", 0.6667, 0.8333, 0.4346], ["C", 0.5, 1.0, 0.4346], ["C", 0.6667, 0.3333, 0.4346], ["C", 0.8333, 0.6667, 0.4346], ["C", 0.8333, 0.1667, 0.4346], ["Si", 1.0, 0.5, 0.3918], ["Si", 0.1667, 0.8333, 0.3918], ["Si", 0.0, 0.0, 0.3918], ["Si", 0.1667, 0.3333, 0.3918], ["Si", 0.3333, 0.6667, 0.3918], ["Si", 0.3333, 0.1667, 0.3918], ["Si", 0.5, 0.5, 0.3918], ["Si", 0.6667, 0.8333, 0.3918], ["Si", 0.5, 1.0, 0.3918], ["Si", 0.6667, 0.3333, 0.3918], ["Si", 0.8333, 0.6667, 0.3918], ["Si", 0.8333, 0.1667, 0.3918], ["C", 0.1667, 0.6667, 0.3775], ["C", 0.3333, 0.0, 0.3775], ["C", 0.1667, 0.1667, 0.3775], ["C", 0.3333, 0.5, 0.3775], ["C", 0.5, 0.8333, 0.3775], ["C", 0.5, 0.3333, 0.3775], ["C", 0.6667, 0.6667, 0.3775], ["C", 0.8333, 0.0, 0.3775], ["C", 0.6667, 0.1667, 0.3775], ["C", 0.8333, 0.5, 0.3775], ["C", 0.0, 0.8333, 0.3775], ["C", 0.0, 0.3333, 0.3775], ["H", 0.1667, 0.6667, 0.3533], ["H", 0.3333, 0.0, 0.3533], ["H", 0.1667, 0.1667, 0.3533], ["H", 0.3333, 0.5, 0.3533], ["H", 0.5, 0.8333, 0.3533], ["H", 0.5, 0.3333, 0.3533], ["H", 0.6667, 0.6667, 0.3533], ["H", 0.8333, 0.0, 0.3533], ["H", 0.6667, 0.1667, 0.3533], ["H", 0.8333, 0.5, 0.3533], ["H", 0.0, 0.8333, 0.3533], ["H", 0.0, 0.3333, 0.3533], ["Si", 0.9999, 0.5029, 0.9994], ["Si", 0.1651, 0.8345, 0.0006], ["Si", 0.9975, 0.9992, 0.0011], ["Si", 0.1692, 0.3353, 0.9994], ["Si", 0.3346, 0.67, 0.0002], ["Si", 0.3319, 0.1656, 0.0021], ["Si", 0.4981, 0.5002, 0.0004], ["Si", 0.6688, 0.8376, 0.9992], ["Si", 0.5059, 0.0052, 0.0001], ["Si", 0.6628, 0.3311, 0.9976], ["Si", 0.828, 0.668, 0.998], ["Si", 0.8346, 0.1687, 0.0004], ["C", 0.1658, 0.6676, 0.0143], ["C", 0.3357, 0.0005, 0.0142], ["C", 0.1657, 0.1673, 0.0149], ["C", 0.3341, 0.5025, 0.0145], ["C", 0.5026, 0.8371, 0.0138], ["C", 0.4997, 0.3341, 0.0139], ["C", 0.6641, 0.6684, 0.0134], ["C", 0.8327, 0.0015, 0.0145], ["C", 0.6686, 0.1703, 0.0141], ["C", 0.8304, 0.4997, 0.0121], ["C", 0.9971, 0.8317, 0.0146], ["C", 0.0014, 0.3364, 0.0132], ["Si", 0.1662, 0.6666, 0.0568], ["Si", 0.3338, 0.9997, 0.057], ["Si", 0.1663, 0.167, 0.0571], ["Si", 0.3335, 0.5005, 0.0569], ["Si", 0.5007, 0.834, 0.0567], ["Si", 0.5002, 0.3336, 0.0568], ["Si", 0.6662, 0.6672, 0.0565], ["Si", 0.8328, 0.9998, 0.057], ["Si", 0.6669, 0.1675, 0.0567], ["Si", 0.8326, 0.4997, 0.0559], ["Si", 0.9991, 0.8323, 0.0568], ["Si", 0.0004, 0.3341, 0.0565], ["C", 0.1667, 0.5, 0.071], ["C", 0.3333, 0.8333, 0.071], ["C", 0.1667, 1.0, 0.071], ["C", 0.3333, 0.3333, 0.071], ["C", 0.5, 0.6667, 0.071], ["C", 0.5, 0.1667, 0.071], ["C", 0.6667, 0.5, 0.071], ["C", 0.8333, 0.8333, 0.071], ["C", 0.6667, 1.0, 0.071], ["C", 0.8333, 0.3333, 0.071], ["C", 0.0, 0.6667, 0.071], ["C", 0.0, 0.1667, 0.071], ["Si", 0.1667, 0.5, 0.1138], ["Si", 0.3333, 0.8333, 0.1138], ["Si", 0.1667, 1.0, 0.1138], ["Si", 0.3333, 0.3333, 0.1138], ["Si", 0.5, 0.6667, 0.1138], ["Si", 0.5, 0.1667, 0.1138], ["Si", 0.6667, 0.5, 0.1138], ["Si", 0.8333, 0.8333, 0.1138], ["Si", 0.6667, 1.0, 0.1138], ["Si", 0.8333, 0.3333, 0.1138], ["Si", 0.0, 0.6667, 0.1138], ["Si", 0.0, 0.1667, 0.1138], ["C", 0.1667, 0.6667, 0.1281], ["C", 0.3333, 0.0, 0.1281], ["C", 0.1667, 0.1667, 0.1281], ["C", 0.3333, 0.5, 0.1281], ["C", 0.5, 0.8333, 0.1281], ["C", 0.5, 0.3333, 0.1281], ["C", 0.6667, 0.6667, 0.1281], ["C", 0.8333, 0.0, 0.1281], ["C", 0.6667, 0.1667, 0.1281], ["C", 0.8333, 0.5, 0.1281], ["C", 0.0, 0.8333, 0.1281], ["C", 0.0, 0.3333, 0.1281], ["Si", 0.1667, 0.6667, 0.1707], ["Si", 0.3333, 0.0, 0.1707], ["Si", 0.1667, 0.1667, 0.1707], ["Si", 0.3333, 0.5, 0.1707], ["Si", 0.5, 0.8333, 0.1707], ["Si", 0.5, 0.3333, 0.1707], ["Si", 0.6667, 0.6667, 0.1707], ["Si", 0.8333, 0.0, 0.1707], ["Si", 0.6667, 0.1667, 0.1707], ["Si", 0.8333, 0.5, 0.1707], ["Si", 0.0, 0.8333, 0.1707], ["Si", 0.0, 0.3333, 0.1707], ["C", 1.0, 0.5, 0.1848], ["C", 0.1667, 0.8333, 0.1848], ["C", 0.0, 0.0, 0.1848], ["C", 0.1667, 0.3333, 0.1848], ["C", 0.3333, 0.6667, 0.1848], ["C", 0.3333, 0.1667, 0.1848], ["C", 0.5, 0.5, 0.1848], ["C", 0.6667, 0.8333, 0.1848], ["C", 0.5, 1.0, 0.1848], ["C", 0.6667, 0.3333, 0.1848], ["C", 0.8333, 0.6667, 0.1848], ["C", 0.8333, 0.1667, 0.1848], ["Si", 1.0, 0.5, 0.2276], ["Si", 0.1667, 0.8333, 0.2276], ["Si", 0.0, 0.0, 0.2276], ["Si", 0.1667, 0.3333, 0.2276], ["Si", 0.3333, 0.6667, 0.2276], ["Si", 0.3333, 0.1667, 0.2276], ["Si", 0.5, 0.5, 0.2276], ["Si", 0.6667, 0.8333, 0.2276], ["Si", 0.5, 1.0, 0.2276], ["Si", 0.6667, 0.3333, 0.2276], ["Si", 0.8333, 0.6667, 0.2276], ["Si", 0.8333, 0.1667, 0.2276], ["C", 0.1667, 0.6667, 0.2419], ["C", 0.3333, 0.0, 0.2419], ["C", 0.1667, 0.1667, 0.2419], ["C", 0.3333, 0.5, 0.2419], ["C", 0.5, 0.8333, 0.2419], ["C", 0.5, 0.3333, 0.2419], ["C", 0.6667, 0.6667, 0.2419], ["C", 0.8333, 0.0, 0.2419], ["C", 0.6667, 0.1667, 0.2419], ["C", 0.8333, 0.5, 0.2419], ["C", 0.0, 0.8333, 0.2419], ["C", 0.0, 0.3333, 0.2419], ["H", 0.1667, 0.6667, 0.2661], ["H", 0.3333, 0.0, 0.2661], ["H", 0.1667, 0.1667, 0.2661], ["H", 0.3333, 0.5, 0.2661], ["H", 0.5, 0.8333, 0.2661], ["H", 0.5, 0.3333, 0.2661], ["H", 0.6667, 0.6667, 0.2661], ["H", 0.8333, 0.0, 0.2661], ["H", 0.6667, 0.1667, 0.2661], ["H", 0.8333, 0.5, 0.2661], ["H", 0.0, 0.8333, 0.2661], ["H", 0.0, 0.3333, 0.2661], ["O", 0.8182, 0.1591, 0.6576], ["N", 0.1963, 0.2573, 0.7084], ["O", 0.1484, 0.6753, 0.834], ["O", 0.9937, 0.4863, 0.659], ["O", 0.1762, 0.1543, 0.9231], ["N", 0.5429, 0.8437, 0.9088], ["Zr", 0.8286, 0.3409, 0.6889], ["Zr", 0.1847, 0.5016, 0.9355], ["N", 0.492, 0.593, 0.7727], ["Zr", 0.0166, 0.8277, 0.6804], ["O", 0.8461, 0.796, 0.7139], ["N", 0.8151, 0.6666, 0.959], ["Al", 0.1437, 0.0014, 0.9461], ["O", 0.0217, 0.6917, 0.7148], ["N", 0.3339, 0.6825, 0.9616], ["N", 0.5392, 0.5153, 0.7106], ["O", 0.8831, 0.0782, 0.901], ["Zr", 0.4444, 0.4346, 0.8742], ["O", 0.8004, 0.6265, 0.7706], ["Zr", 0.5413, 0.0761, 0.8643], ["Zr", 0.3422, 0.4589, 0.689], ["O", 0.0026, 0.5145, 0.7833], ["O", 0.5046, 0.5313, 0.6544], ["Al", 0.3314, 0.9703, 0.7292], ["Zr", 0.3909, 0.7051, 0.8793], ["Zr", 0.8328, 0.0304, 0.7869], ["O", 0.5189, 0.0142, 0.9618], ["Zr", 0.4525, 0.7453, 0.7476], ["O", 0.6721, 0.8488, 0.655], ["N", 0.1985, 0.2417, 0.8713], ["Al", 0.1304, 0.2327, 0.8339], ["O", 0.4898, 0.4889, 0.9624], ["N", 0.1642, 0.9736, 0.7232], ["O", 0.7552, 0.1469, 0.7131], ["O", 0.9065, 0.7217, 0.8375], ["O", 0.7113, 0.358, 0.7273], ["O", 0.8555, 0.2249, 0.769], ["N", 0.6421, 0.6053, 0.889], ["O", 0.9981, 0.9939, 0.9648], ["Zr", 0.2609, 0.0967, 0.8842], ["Zr", 0.726, 0.0333, 0.9299], ["Al", 0.3375, 0.4103, 0.7771], ["N", 0.3857, 0.5786, 0.8409], ["O", 0.6828, 0.1945, 0.9049], ["O", 0.4981, 0.0077, 0.6555], ["Zr", 0.1022, 0.7558, 0.8724], ["O", 0.4145, 0.8721, 0.8496], ["Al", 0.0675, 0.2077, 0.9026], ["O", 0.2973, 0.3105, 0.8126], ["O", 0.1063, 0.8977, 0.9081], ["O", 0.9103, 0.6179, 0.8931], ["O", 0.727, 0.8577, 0.812], ["N", 0.6623, 0.3143, 0.6604], ["Zr", 0.3104, 0.8939, 0.8081], ["Zr", 0.6754, 0.6912, 0.685], ["O", 0.4123, 0.0481, 0.9075], ["O", 0.0178, 0.0106, 0.657], ["Zr", 0.6418, 0.1592, 0.7522], ["Zr", 0.89, 0.3082, 0.8669], ["O", 0.3227, 0.1593, 0.9644], ["Al", 0.1705, 0.1688, 0.6721], ["O", 0.1669, 0.395, 0.7719], ["O", 0.7327, 0.1297, 0.8481], ["O", 0.0368, 0.3595, 0.9023], ["N", 0.8301, 0.6824, 0.6584], ["O", 0.4591, 0.2349, 0.8596], ["O", 0.31, 0.6288, 0.659], ["Al", 0.5511, 0.2174, 0.9286], ["O", 0.6742, 0.8457, 0.9612], ["Zr", 0.606, 0.4609, 0.7464], ["N", 0.6177, 0.4926, 0.8291], ["Zr", 0.8398, 0.5191, 0.805], ["O", 0.9613, 0.998, 0.7589], ["N", 0.168, 0.7991, 0.6602], ["O", 0.1783, 0.3245, 0.6542], ["Zr", 0.4831, 0.2795, 0.8118], ["N", 0.2177, 0.6979, 0.9024], ["O", 0.4861, 0.0923, 0.8187], ["Al", 0.7715, 0.5833, 0.8646], ["N", 0.042, 0.3446, 0.8347], ["O", 0.6702, 0.3327, 0.7859], ["O", 0.6437, 0.3133, 0.961], ["O", 0.5909, 0.8181, 0.7098], ["N", 0.1934, 0.9525, 0.8469], ["Zr", 0.6417, 0.989, 0.6837], ["N", 0.4027, 0.2909, 0.7621], ["Zr", 0.9728, 0.6711, 0.9379], ["Zr", 0.1902, 0.5341, 0.8145], ["O", 0.015, 0.4399, 0.7181], ["O", 0.6328, 0.96, 0.7637], ["O", 0.8227, 0.4432, 0.8492], ["O", 0.41, 0.0177, 0.7656], ["O", 0.3059, 0.5748, 0.7187], ["Zr", 0.182, 0.1475, 0.7442], ["N", 0.3696, 0.5226, 0.9086], ["O", 0.8312, 0.1626, 0.9636], ["O", 0.452, 0.3068, 0.9144], ["O", 0.3194, 0.8056, 0.7216], ["N", 0.3296, 0.1654, 0.6585], ["Zr", 0.5732, 0.6539, 0.8154], ["O", 0.33, 0.735, 0.7862], ["N", 0.1669, 0.8456, 0.9611], ["O", 0.0108, 0.519, 0.961], ["N", 0.1904, 0.3496, 0.9609], ["Al", 0.0093, 0.3923, 0.7565], ["Zr", 0.9748, 0.8007, 0.7481], ["Zr", 0.5816, 0.6622, 0.9296], ["O", 0.4918, 0.0926, 0.7095], ["Al", 0.3367, 0.3204, 0.9436], ["O", 0.1018, 0.8639, 0.7891], ["Zr", 0.1691, 0.6412, 0.6936], ["Al", 0.4864, 0.1649, 0.6734], ["O", 0.0099, 0.0581, 0.8183], ["Zr", 0.3489, 0.8505, 0.9373], ["Al", 0.0326, 0.9038, 0.823]]}, "definitions": "The barrier for holes is the channel's valence edge less the insulator's, and that for electrons is the insulator's conduction edge less the channel's. By our own rule, the glass's valence edge passes over one filled level for every 20 anions, which in oxides usually puts it 0.2 to 0.7 eV under the highest, and with nitrogen can put it further. Its conduction edge passes over up to as many empty levels that are spread over fewer than ten atoms.", "run_times": ["r²SCAN and HSE06 on the channel's crystal (8 atoms): 8 s on 16 vCPUs (Intel Xeon).", "melt, quench and vibrations of the glass with PET-MAD, 6 runs (107 atoms): 2,215 to 2,311 s each on 4 vCPUs (AMD EPYC).", "r²SCAN relaxation of the glass in the DFT code, 6 runs (107 atoms): 127 to 222 s each on 16 vCPUs (AMD EPYC, Intel Xeon).", "levels of the glass in the DFT code, once with HSE06 and twice with dielectric-dependent PBE0, 6 runs (107 atoms): 188 to 457 s each on 16 vCPUs (AMD EPYC, Intel Xeon).", "melt and quench of the insulator on the channel with PET-MAD, 10 runs (283 atoms): 1,359 to 3,996 s each on 16 vCPUs (AMD EPYC).", "r²SCAN relaxation of the stack in the DFT code, 10 runs (379 atoms): 207 to 467 s each on 16 vCPUs (AMD EPYC, Intel Xeon)."]}